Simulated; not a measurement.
{"formula": "Gd4Mo4O11", "space_group": "Pbam", "property": "a calculation that gave no result", "of": {"calculation": "magnetocrystalline anisotropy", "settings": {"functional": "r2SCAN", "self-consistent": true}}, "method": {"name": "magnetocrystalline anisotropy, for the crystal as relaxed in r²SCAN+U (U = 2.7 eV on Mo)", "program": "dft"}, "notes": ["The remaining notes are on the crystal's structure and ground state.", "The gap in r²SCAN+U may be too narrow, but a U on Mo or W can also open a gap in a crystal that is really a metal.", "r²SCAN+U can choose the wrong magnetic order, or give one to a crystal that really has none."], "caution": "The crystal's structure or ground state is in some doubt; see the notes after the results.", "structure": {"cell": {"a": 10.895, "b": 16.175, "c": 5.854}, "sites": [["Gd", "4g", 0.0821, 0.0975, 0], ["Gd", "4g", 0.179, 0.7755, 0], ["Gd", "4h", 0.1026, 0.2365, 0.5], ["Gd", "4h", 0.1134, 0.9209, 0.5], ["Mo", "4g", 0.0988, 0.4278, 0], ["Mo", "4h", 0.0938, 0.4335, 0.5], ["Mo", "8i", 0.1363, 0.5877, 0.2513], ["O", "4e", 0, 0, 0.2533], ["O", "4g", 0.0463, 0.6578, 0], ["O", "4g", 0.2334, 0.5203, 0], ["O", "4h", 0.0415, 0.6559, 0.5], ["O", "4h", 0.2339, 0.521, 0.5], ["O", "8i", 0.0343, 0.8267, 0.2514], ["O", "8i", 0.1928, 0.3609, 0.259], ["O", "8i", 0.2292, 0.174, 0.2383]], "relaxed_in": "r²SCAN+U (U = 2.7 eV on Mo)", "starting_structure": "a measured one from the Crystallography Open Database"}, "ground_state": {"method": "r²SCAN+U", "program": "dft", "energy_above_hull_meV_per_atom": 112, "magnetic_order": "antiferromagnetic"}, "notes_on_the_results": {"notes": ["The anisotropy is not settled, since the spins' response to spin–orbit coupling comes out unstable. An unstable response may be the method's fault, or the calculated collinear order may be no minimum.", "The remaining notes are on the crystal's structure and ground state.", "The lowest calculated mixture of competing phases rests on the fitted energy of Mo, with which that metal's compounds are usually off by 0.1 eV for each of its atoms, and seldom by over 0.3. Alloys and other metal-rich compounds of Mo are left out in r²SCAN+U, and one of them might lower the mixture.", "In its magnetic order, a distortion shifts atoms by up to 0.04 Å, which is averaged out in the structure that is given.", "A U works against bonds between atoms of Mo or W, and favours moments in their place: in our tests with r²SCAN, it removed the pairs of MoO₂'s measured structure, and took the real La₂Mo₂O₇ from 9 to 67 meV per atom above the hull. Here such atoms have moments and lie near enough to bond, so those moments, the structure and any gap may be false, and the crystal may seem more stable than it is."]}, "run_times": {"this_calculation": ["r²SCAN single point with force-theorem magnetic anisotropy, stopped by an error, 2 runs (76 atoms, 12 k-points, spin-polarised): 28 to 32 min each on 16 vCPUs (AMD EPYC).", "r²SCAN single point with force-theorem magnetic anisotropy, stopped by an error (76 atoms, 12 k-points, spin-polarised): 45 min on 32 vCPUs (AMD EPYC).", "Together these used 40 vCPU-hours."]}}